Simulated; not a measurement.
{"formula": "Sc6Zr2N", "space_group": "C2/c", "property": "Bader charges", "method": {"name": "r²SCAN, with Bader's analysis of the density", "program": "our DFT code", "known_error": "In our tests on over 100 crystals, our DFT code's and VASP's mean charges of an element differed by 0.01 e in the median, and by about 0.3 e at most, in perchlorates, where our DFT code's match a calculation with all the electrons."}, "notes": ["Sites are numbered by element in the order of the structure's list, and are given only where an element's atoms differ by 0.05 e or more.", "A Bader charge is not an oxidation state: in a salt it's usually smaller, and in an alloy it also counts how the atoms share the space.", "Our own script averages the atoms' charges, and gives any maximum of the density on a bond between two like atoms of a non-metal or metalloid to those atoms.", "Electrons between the atoms, as in an electride, count as an atom's unless the density has a maximum there."], "caution": "The crystal's structure or ground state is in some doubt; see the notes after the results.", "values": {"mean_charges_e": {"Sc": 0.85, "Zr": -1.51, "N": -2.1}, "charges_of_unlike_sites_e": {"Sc1": 1.06, "Sc2": 0.78, "Sc3": 0.72}, "mean_basin_volumes_Å3": {"Sc": 17.6, "Zr": 37.1, "N": 15.4}}, "structure": {"cell": {"a": 10.59, "b": 13.052, "c": 5.646, "beta": 90.36}, "sites": [["Sc", "8f", 0.1194, 0.0566, 0.4278], ["Sc", "8f", 0.1241, 0.1835, 0.9138], ["Sc", "8f", 0.1222, 0.3156, 0.4111], ["Zr", "8f", 0.1177, 0.4386, 0.9101], ["N", "4e", 0, 0.9372, 0.25]], "relaxed_in": "r²SCAN", "starting_structure": "a calculated one from the Alexandria database"}, "ground_state": {"method": "r²SCAN", "program": "our DFT code", "energy_above_hull_meV_per_atom": 57, "magnetic_order": "ferromagnetic"}, "notes_on_the_results": {"notes": ["The remaining notes are on the crystal's structure and ground state.", "DFT often gives a metal weak moments that the real one lacks, so this one's may not be real."]}, "run_times": {"this_property": ["Our DFT code, r²SCAN single point with Bader charges (18 atoms, 240 k-points, spin-polarised): 32 min on 16 vCPUs (AMD EPYC)."]}}